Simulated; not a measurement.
{"step": "Si–H + H′₂ → Si–H′ + HH′", "site": "a dangling bond on Si, backed by two N and one O", "place": "4.1 Å into the amorphous Si₄O₅N₂ from interface 1, Si(001) under Si₄O₅N₂", "stack": "Si₄O₅N₂ on Si(001)", "series": ["a molecule that takes the H off one passivated site (at H148, a dangling bond on Si, backed by two N and one O) in a stack of Si₄O₅N₂ on Si(001), by the molecule", "the step X–H + H′₂ → X–H′ + HH′ (X is the site's own atom), at the dangling bonds in a stack of Si₄O₅N₂ on Si(001)"], "model": "The clean cell has 236 atoms and is 11.5 × 11.5 Å in the plane. It repeats 18 Å of Si and 11 Å of amorphous Si₄O₅N₂, with no vacuum. In the plane the Si has r²SCAN's lattice constant (a = 5.444 Å). The film is one small, fully bonded network of about 2.4 g/cm³, which stands in for the glass. The channel's atoms with one, two and three bonds to O or N number 4, 4 and 1 at interface 1, and 4, 5 and 3 at interface 2. The cell is one of 48 networks that were annealed by switching bonds under a model of springs, with six H atoms on chosen sorts of site. The learned potential PET-MAD relaxed the lowest, and r²SCAN chose among eight for a low energy, a clean gap, a small field in the channel and a usual density. The cell was aged until 47 anneals and pushes with PET-MAD proposed nothing that r²SCAN put 0.01 eV lower. r²SCAN then relaxed its atoms and its period. A real interface has many local structures, and this is only one.", "method": "Plane-wave PAW DFT in our DFT code, with waves that fade out about a cutoff of 510 eV and end at 561, the one k-point (¼, ¼, ¼) and 0.01 eV of Gaussian smearing. A model of springs sketched routes for this step, with its possible partners and the sides from which they meet. PET-MAD and another learned potential followed those, and proposed 2 routes. The meta-GGA r²SCAN took a single point at each one's top, and relaxed the ends of each, with all atoms free in a fixed lattice. It ran a climbing-image nudged elastic band of five inner images on 2 of them, and the one with about the lowest top is given, with a preference for the named bonds and for low ends. The screened hybrid HSE06 then relaxed that route's ends and band again. The values in the double range-separated hybrid HISS are single points on HSE06's structures. The values in r²SCAN+rVV10 and the GGA RPBE are single points on r²SCAN's structures. The periodic images of each stage's fitted dipole are removed by this study's own model of layered dielectrics. Every functional's start, top and end were solved with a search for lower electronic states. This is one step at one site of one model, and another mechanism can be lower. The energies have no vibrations, tunnelling or temperature.", "known_errors": "Against 10 measured activation energies of H₂'s reaction with dangling bonds and of the H's loss, with zero-point terms, HSE06 was 0.35 eV off on average (16% of their size). That missed our marks, but beat predicting no change between like cases. The others' mean misses were: HISS 0.36 eV (17%), r²SCAN 0.39 eV (18%). At the Si and Ge of a channel, its barriers counted from H₂ in the gas were on average 0.33 eV too low (21%), and its energies to free an H atom 0.48 eV too high (18%). Some of the measured barriers count from H₂ dissolved in the oxide, which could move that first error by 0.1 eV (6%) either way. Those are all in Si, SiGe, SiC or SiO₂, and no other material's, passivant's or step's energy was checked. In 162 cases drawn at random, a wider search from another seed found a top over 0.1 eV lower in r²SCAN for 11, by up to 1.05 eV (65% of its barrier). In 124 cases, VASP's r²SCAN barrier on the same structures differed by 0.01 eV on average (0.9%).", "conventions": "The reaction energy is the end's less the start's. Each is this route's own local minimum, with the reactants or the products side by side, and their lowest form can lie well under it. Atoms keep their numbers in the clean stack, but for added ones and the site's own H, which follow those, and z runs across the layers. Each near atom is given in one periodic image, so a bond may cross the cell's edge. An IAO charge is an atom's charge in our DFT code's intrinsic atomic orbitals.", "bonds_in_HSE06": {"broken": ["Si147–H237", "H238–H239"], "formed": ["Si147–H238", "H237–H239"]}, "barrier_eV": {"HSE06": 1.91, "HISS": 2.05, "r²SCAN": 1.91, "r²SCAN+rVV10": 1.92, "RPBE": 1.87}, "reverse_barrier_eV": {"HSE06": 3.01, "HISS": 3.16, "r²SCAN": 3.02, "r²SCAN+rVV10": 3.02, "RPBE": 3.09}, "reaction_energy_eV": {"HSE06": -1.1, "HISS": -1.11, "r²SCAN": -1.1, "r²SCAN+rVV10": -1.1, "RPBE": -1.21}, "eV over the neutral passivated site alone and H₂ in the gas": {"start": {"HSE06": 0.13, "HISS": 0.1, "r²SCAN": 0.06, "r²SCAN+rVV10": -0.04, "RPBE": 0.37}, "top": {"HSE06": 2.04, "HISS": 2.15, "r²SCAN": 1.97, "r²SCAN+rVV10": 1.88, "RPBE": 2.24}, "end": {"HSE06": -0.97, "HISS": -1.01, "r²SCAN": -1.04, "r²SCAN+rVV10": -1.14, "RPBE": -0.85}}, "agreement_of_the_functionals": {"spread_of_the_barrier": "0.18 eV, or 9% of HSE06's barrier", "all_give_the_reaction_energy_one_sign": true}, "paths": {"HSE06": {"distance_along_it_angstrom": [0.0, 1.06, 2.69, 4.96, 6.78, 8.83, 10.31], "uncorrected_energy_eV": [0.0, 0.06, 1.91, 0.01, -0.77, -1.06, -1.1], "lengths_angstrom": {"Si147–H237": [1.46, 1.46, 1.64, 2.53, 2.87, 3.0, 3.61], "Si147–H238": [2.85, 2.75, 1.69, 1.47, 1.47, 1.47, 1.47], "H237–H239": [3.04, 2.28, 0.99, 0.74, 0.74, 0.74, 0.74], "H238–H239": [0.74, 0.74, 1.14, 3.43, 4.42, 4.46, 3.69]}}, "r²SCAN": {"distance_along_it_angstrom": [0.0, 0.92, 2.72, 4.8, 6.58, 9.19, 10.92], "uncorrected_energy_eV": [0.0, 0.04, 1.91, 0.29, -0.74, -1.01, -1.1], "lengths_angstrom": {"Si147–H237": [1.46, 1.46, 1.65, 2.52, 3.03, 3.17, 3.62], "Si147–H238": [2.85, 2.84, 1.69, 1.48, 1.48, 1.47, 1.47], "H237–H239": [3.01, 2.38, 0.99, 0.74, 0.74, 0.74, 0.74], "H238–H239": [0.74, 0.74, 1.15, 3.29, 4.29, 4.38, 3.74]}}}, "hydrogen's_vibrations_in_r²SCAN": {"moving_atoms_with_all_others_held": ["H237", "H238", "H239"], "harmonic_modes_per_cm": {"start": [208, 247, 347, 362, 449, 724, 1063, 2278, 4401], "top": ["1174i", 510, 784, 955, 1229, 1297, 1613, 2004, 2074], "end": [160, 321, 374, 400, 445, 719, 874, 2226, 4415]}, "zero_point_energy_to_add_eV": {"barrier": {"H": 0.024, "D": 0.017}, "reverse_barrier": {"H": 0.033, "D": 0.023}, "reaction_energy": {"H": -0.009, "D": -0.006}}}, "rates": {"about": "Estimates as (kT/h) exp(−barrier/kT), with any zero-point term above, and with no entropy or tunnelling. They are for atoms that already lie as at that end, so the supply of a reactant isn't in them. A barrier under 0.15 eV has none, nor has a path with no top between its ends, or an end that is held or that lies over a dip. The isotope ratio is from the harmonic partition functions of the modes above. An error of 0.1 eV is a factor of 18 at 125 °C, and of 6 at 400 °C.", "forward at 125 °C": {"log10_per_second": {"HSE06": -11.6, "HISS": -13.3, "r²SCAN": -11.6, "r²SCAN+rVV10": -11.7, "RPBE": -11.1}, "spread_in_decades": 2.2, "rate_over_that_with_D_for_every_moving_H": 1.8}, "forward at 400 °C": {"log10_per_second": {"HSE06": -1.3, "HISS": -2.4, "r²SCAN": -1.3, "r²SCAN+rVV10": -1.4, "RPBE": -1.0}, "spread_in_decades": 1.4, "rate_over_that_with_D_for_every_moving_H": 1.9}, "reverse at 125 °C": {"log10_per_second": {"HSE06": -25.6, "HISS": -27.5, "r²SCAN": -25.7, "r²SCAN+rVV10": -25.7, "RPBE": -26.6}, "spread_in_decades": 1.9, "rate_over_that_with_D_for_every_moving_H": 1.7}, "reverse at 400 °C": {"log10_per_second": {"HSE06": -9.6, "HISS": -10.8, "r²SCAN": -9.7, "r²SCAN+rVV10": -9.7, "RPBE": -10.2}, "spread_in_decades": 1.2, "rate_over_that_with_D_for_every_moving_H": 1.9}}, "electrons_in_HSE06": {"gap of Si, eV": 1.13, "start": {"iao_charges": {"H237": -0.19, "H238": -0.01, "H239": 0.02, "Si147": 1.4}}, "top": {"iao_charges": {"H237": -0.09, "H238": -0.2, "H239": 0.15, "Si147": 1.39}}, "end": {"iao_charges": {"H237": 0.01, "H238": -0.16, "H239": -0.01, "Si147": 1.41}}}, "ends_in_HSE06": {"start": [{"atom": "H237", "bonds_angstrom": {"Si147": 1.464}}, {"atom": "H238", "bonds_angstrom": {"H239": 0.744}}, {"atom": "H239", "bonds_angstrom": {"H238": 0.744}}, {"atom": "Si147", "bonds_angstrom": {"H237": 1.464, "O186": 1.632, "N140": 1.716, "N132": 1.805}, "bond_angles_degrees": [88.0, 102.9, 103.9, 112.9, 115.1, 133.5]}], "end": [{"atom": "H237", "bonds_angstrom": {"H239": 0.743}}, {"atom": "H238", "bonds_angstrom": {"Si147": 1.472}}, {"atom": "H239", "bonds_angstrom": {"H237": 0.743}}, {"atom": "Si147", "bonds_angstrom": {"H238": 1.472, "O186": 1.628, "N140": 1.722, "N132": 1.773}, "bond_angles_degrees": [89.2, 105.2, 109.8, 110.9, 117.6, 124.4]}]}, "near_atoms_in_HSE06_angstrom": {"start": {"H239": [-1.29, 1.39, 0.77], "H237": [0.58, -0.83, -0.16], "H238": [-0.69, 1.37, 1.2], "Si147": [1.55, 0.27, -0.18], "O186": [1.66, 0.67, 1.4], "N132": [1.14, 1.19, -1.67], "O209": [0.17, -1.39, 2.12], "N134": [-1.29, 0.16, -2.3], "Si180": [-0.41, 1.71, -2.22], "Si183": [1.26, -0.31, 2.67], "Si155": [-1.33, -2.0, 1.92], "N140": [3.03, -0.18, -0.92], "O212": [-1.79, -2.53, 0.42], "N139": [1.22, -1.43, -2.64], "Si118": [-0.49, -1.38, -2.89], "Si163": [2.2, -0.01, -2.46], "O200": [-2.31, -0.81, 2.38], "O191": [-1.01, 2.98, -1.3], "H144": [-1.1, 3.41, 1.5], "O216": [0.71, 0.62, 3.88], "O192": [-3.75, 1.09, 1.34], "O202": [-3.73, 1.15, -1.33], "Si152": [-3.41, 0.31, 2.71], "Si167": [4.71, -0.15, -1.02], "N143": [-1.49, 4.15, 2.07], "Si154": [-4.64, 1.33, 0.03], "H146": [4.74, 3.04, 2.1]}, "top, those over 0.1 Å from the start": {"H239": [0.0, 0.0, 0.0], "H237": [0.56, -0.77, -0.28], "H238": [-0.06, 1.11, 0.25], "Si147": [1.48, 0.59, -0.16], "O186": [1.83, 0.61, 1.44], "N132": [1.14, 1.26, -1.79], "N140": [2.96, -0.05, -0.87], "Si167": [4.64, -0.09, -0.97]}, "end, those over 0.1 Å from the start": {"H239": [-0.68, 1.31, 1.06], "H237": [-1.37, 1.38, 0.8], "H238": [2.69, 2.52, 0.16], "Si147": [2.11, 1.2, -0.14], "O186": [1.54, 0.65, 1.28], "O209": [0.17, -1.42, 2.01], "Si183": [1.25, -0.33, 2.56], "N140": [3.14, 0.02, -0.85], "N139": [1.22, -1.44, -2.46], "Si163": [2.19, -0.03, -2.31], "H144": [-1.18, 3.34, 1.53], "Si167": [4.81, -0.13, -1.04]}}, "other_routes_in_r²SCAN": ["Its top lies 0.00 eV over the given one's."], "run_times": ["r²SCAN relaxation in our DFT code (236 atoms): 60 s on 16 vCPUs (AMD EPYC).", "r²SCAN single point with a search for lower states in our DFT code, 4 runs (236 to 238 atoms): 93 to 305 s each on 16 vCPUs (AMD EPYC, Intel Xeon).", "sketches of the reaction's routes from a model of springs: 4 s on 2 vCPUs (Intel Xeon).", "searches for saddles and their ends with a learned potential, and not DFT (238 atoms): 112 s on one shared H100.", "r²SCAN single point in our DFT code, 2 runs (238 atoms): 66 to 97 s each on 16 vCPUs (Intel Xeon).", "r²SCAN relaxation of a reaction's end in our DFT code, 4 runs (238 atoms): 134 to 321 s each on 16 vCPUs (AMD EPYC, Intel Xeon).", "search of the reaction's routes with the learned potential PET-MAD (238 atoms): 962 s on 16 vCPUs (AMD EPYC).", "r²SCAN elastic band in our DFT code, 2 runs (238 atoms): 1,320 to 1,429 s each on 16 vCPUs (Intel Xeon).", "HSE06 relaxation in our DFT code (236 atoms): 245 s on 16 vCPUs (AMD EPYC).", "HSE06 single point with a search for lower states in our DFT code (236 atoms): 29 s on one H200.", "HSE06 relaxation of a reaction's end in our DFT code, 2 runs (238 atoms): 15 to 16 s each on one H100.", "HSE06 elastic band in our DFT code (238 atoms): 142 s on one H100.", "HSE06 single point with a search for lower states in our DFT code, 3 runs (238 atoms): 30 to 43 s each on one H100.", "HISS single point with a search for lower states in our DFT code, 3 runs (238 atoms): 45 to 56 s each on one H100.", "HISS single point with a search for lower states in our DFT code (236 atoms): 48 s on one H200.", "RPBE single point with a search for lower states in our DFT code, 4 runs (236 to 238 atoms): 58 to 125 s each on 16 vCPUs (AMD EPYC).", "r²SCAN+rVV10 single point with a search for lower states in our DFT code, 4 runs (236 to 238 atoms): 215 to 533 s each on 16 vCPUs (Intel Xeon).", "r²SCAN displacements of hydrogen in our DFT code, 3 runs (238 atoms): 369 to 534 s each on 16 vCPUs (AMD EPYC, Intel Xeon)."]}